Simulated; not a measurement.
{"what": "One Ar atom of 50 eV hits bare amorphous InGaZnO₄, along the normal, as an ion from a plasma would", "aimed_at": "a point 0.1 Å from the highest In atom", "series": "Other records change one of the energy, the projectile, the angle, the aim and the surface.", "method": "Born–Oppenheimer dynamics on r²SCAN forces from plane-wave PAW DFT in VASP, at a cutoff of 400 eV, with the PAW files O_GW_new, Zn_GW, In_d_GW, Ga_d_GW, H_GW and Ar_GW, the Γ point, Gaussian smearing of 0.08 eV and no dipole correction. Our script moved the atoms by velocity Verlet, with a varying time step. The slab was relaxed in r²SCAN, to forces of 0.04 eV/Å, and starts at rest, with no thermal or zero-point motion. The Ar arrives as a neutral atom with 50 eV far from the surface, and stands for an ion that has been neutralised on its way in. The atoms at the slab's back are on weak springs, with friction and a mass of at least 16 daltons, so that they take up the shock as a deep solid would. Atoms over 6.1 Å to the side of the first contact have a weaker friction, which takes up what would have spread sideways, unless the projectile has touched them or they're off their sites. Spin-polarised states are tried as atoms come loose. They're also tried every 70 steps while a bond is broken. From 139 fs on, up to 32 more trials come every four steps while a recoil of B, C, N, O, S, Se, Mo or W that has been torn from its bonds has no moment, or has come back with a high spin (when a lower one is tried), and up to 20 of them every ten steps while a bond is broken and there's no spin. A torn recoil counts as loose. If a trial's state is lower, and the atom or group that gains the moment is loose, that gets the difference back as motion, having been pulled back by too high a state. Otherwise the difference is lost. Whatever comes clear of the slab is taken out of the cell, and its energy is corrected for the rest of its way by calculating it and the slab apart. The run ends 60 fs after the last atom had 1 eV or was on its way out, or at a limit of time or steps. It goes on for up to 510 fs after the hardest collision while a halogen, or a projectile heavier than He, is driven in and most of the energy is potential, since it may then rebound. This one first stopped at 238 fs, and was continued in case a displaced atom had been slow only at its turning point. If a bond has changed, an atom other than H is over 2 Å from its place, or the slab has gained or lost an atom, it's then relaxed with its back held, which is a sudden quench. But this flight was stopped early, at 427 fs, and wasn't relaxed, so its greatest and closest values are those up to then. Any relaxation among its runs was at its first stop, and was set aside.", "surface": "The slab was cut from a glass that the learned potential PET-MAD-S 1.6 quenched from the melt, and that r²SCAN+rVV10 relaxed to zero stress. Its lower part is held, and carries three split water molecules. That potential placed the water, and annealed the slab, and r²SCAN+rVV10 then chose among several forms. This is one patch of 1.2 nm² of one glass, whose sites differ from each other and from other patches'. For this impact it was repeated sideways, to 2 times the area. The cell is Ga₂₄In₂₄Zn₂₄O₁₀₂H₁₂, over 233 Å², and 11.4 Å thick. Here only 40 atoms count as its back, and the rest are free.", "known_errors": "This is one trajectory, and no yield or mean. The first collision changes smoothly with the aim and the energy, but what leaves and what damage stays can change wholly with a shift of a few tenths of an Å, as a real surface's vibrations would bring. The surface is undamaged, where one under a plasma is soon disordered. The electrons stay in their ground state, so an ion's neutralisation energy and any heating of the electrons are left out. Along the part of its path that lies no more than 1 Å outside the slab, Lindhard and Scharff's formula puts the projectile's loss to them at 0.9 eV (2% of its energy), which is only a rough guide for so slow an atom. The usual cells' sizes and frictions were tested with the learned potential NEP89 and a ZBL repulsion, on 780 impacts of Ar at 25 to 75 eV on 13 surfaces, against cells of about 800 to 1,500 atoms, which for the amorphous ones were wider but no deeper. The projectile's fate was the same in 97%, and the energy that it kept differed by a mean 0.4% of the impact's. Where either cell lost an atom off its top, both lost as many in about 70%. The counts of broken bonds differed by 28% of their mean. This sort of impact hasn't been checked against measurements.", "doubts": ["Some of these results are doubtful; see the notes after them."], "depths": "Depths count down from the host's top, which is the highest atom of its own elements in the slab at rest, outside any loose molecule, and are negative above that. Bonds are judged by distance.", "first_atoms_near_the_line_of_flight_in_r²SCAN": [{"atom": "O", "depth_Å": 0.0, "off_the_line_by_Å": 1.69, "bonded_to": "1 Ga and 1 In", "its_shortest_bond_Å": 1.78, "Bader_charge_e": -1.15}, {"atom": "In", "depth_Å": 1.18, "off_the_line_by_Å": 0.1, "bonded_to": "4 O", "its_shortest_bond_Å": 1.98, "Bader_charge_e": 1.8}, {"atom": "O", "depth_Å": 0.99, "off_the_line_by_Å": 1.87, "bonded_to": "1 Ga and 1 In", "its_shortest_bond_Å": 1.78, "Bader_charge_e": -1.18}, {"atom": "O", "depth_Å": 2.4, "off_the_line_by_Å": 1.75, "bonded_to": "2 In and 1 Zn", "its_shortest_bond_Å": 1.85, "Bader_charge_e": -1.24}], "outcome_in_r²SCAN": "The Ar is reflected, and keeps 15.05 eV (30.1% of its energy). Nothing else leaves within 427 fs. The computing time ran out before the impact was over, so the slab wasn't relaxed.", "the_trajectory_in_r²SCAN": {"fs": 427, "steps": 180, "the_projectile's_greatest_depth_Å": -0.09, "its_closest_approaches_Å": {"Ga": 3.27, "In": 1.4, "O": 1.9}, "falls_to_a_lower_electronic_state": ["0.25 eV at 107 fs", "0.46 eV at 172 fs"], "what_came_clear": [{"what": "Ar", "through": "the top", "clear_after_fs": 57, "kinetic_energy_far_away_eV": 15.05, "degrees_from_the_normal": 30, "turned_by_degrees": 150, "cost_of_the_rest_of_its_way_when_taken_out_eV": 0.02}], "greatest_kinetic_energy_of_one_of_the_slab's_atoms_eV": {"O": {"in_the_trajectory": 5.89, "from_a_head-on_collision_of_two_free_atoms": 40.84}, "In": {"in_the_trajectory": 28.73, "from_a_head-on_collision_of_two_free_atoms": 38.3}, "Ga": {"in_the_trajectory": 1.3, "from_a_head-on_collision_of_two_free_atoms": 46.31}, "Zn": {"in_the_trajectory": 0.64, "from_a_head-on_collision_of_two_free_atoms": 47.08}}, "where_the_energy_is_at_the_end_eV": {"the_motion_of_all_that_left": 15.05, "the_motion_of_all_that_stayed": 10.85, "potential_energy": 14.74, "taken_up_by_friction": 8.62, "lost_in_changes_of_electronic_state": 0.71, "lost_by_the_total's_error": 0.04}, "some_steps": {"columns": ["fs", "the projectile's depth, Å", "its kinetic energy, eV", "its nearest atom, Å", "the slab's kinetic energy, eV", "the potential energy, eV"], "rows": [[0.8, -2.92, 50.03, "O 3.38", 0.0, -0.03], [5.0, -2.27, 49.95, "O 2.83", 0.0, 0.03], [9.2, -1.62, 49.33, "O 2.35", 0.01, 0.64], [13.5, -0.97, 46.01, "O 2.00", 0.15, 3.8], [18.1, -0.34, 26.23, "In 1.54", 1.84, 21.8], [21.3, -0.1, 3.04, "In 1.40", 11.44, 35.82], [27.9, -0.36, 13.01, "In 2.10", 30.7, 6.53], [35.8, -0.91, 14.72, "O 2.52", 28.74, 6.91], [43.5, -1.48, 15.03, "O 2.83", 26.3, 9.06], [51.1, -2.04, 15.07, "O 3.28", 23.67, 11.62], [92.8, null, null, null, 16.65, 18.71], [423.8, null, null, null, 10.76, 14.93]]}}, "the_hardest_collision": {"about": "The step with the greatest force on the projectile, before anything had left. Its potential energy counts from the slab at rest and the projectile far away, and is a single point in each method on r²SCAN's structures.", "fs": 21.3, "depth_Å": -0.1, "nearest_atom": "In", "distance_Å": 1.4, "r²SCAN_force_eV_per_Å": 127.3, "the_projectile's_kinetic_energy_eV": 3.04, "potential_energy_eV": {"r²SCAN": 35.82, "r²SCAN+rVV10": 35.68, "PBEsol": 34.71, "RPBE": 36.54}, "the_methods'_spread": "1.83 eV, which is 4% of the impact's energy"}, "starting_structure": {"about": "36 atoms at and beneath the first contact, relaxed in r²SCAN. All places are in Cartesian Å, with x and y from the aim, and z from the host's top. The line of flight crosses x = y = 0 at z = -1.18.", "cell": [[-10.511, 10.751, 0.0], [-11.147, -10.751, 0.0], [0.0, 0.0, 25.4]], "r²SCAN_gap_on_these_k-points_eV": 2.0, "atoms": ["O -1.50 0.78 0.00", "O -2.44 3.76 -0.95", "O 1.87 0.12 -0.99", "In -0.09 -0.03 -1.18", "Ga -2.11 1.94 -1.21", "Ga -4.30 3.71 -1.34", "O -4.01 1.84 -1.58", "Zn -1.23 4.95 -1.62", "Zn -1.54 -5.81 -1.62", "O 0.15 -5.13 -1.79", "O 0.47 5.62 -1.79", "O -3.46 -1.15 -2.03", "Zn -3.85 -2.99 -2.03", "O -0.68 -1.61 -2.40", "Ga -4.58 0.28 -2.41", "Zn -0.43 -3.44 -2.44", "O 4.51 -0.21 -2.57", "Ga 2.65 0.15 -2.59", "O -0.84 1.59 -2.60", "O -2.51 -4.27 -2.61", "Zn 1.52 -5.41 -3.12", "O 2.31 -1.43 -3.59", "In 4.35 -1.93 -3.80", "In -2.19 -1.06 -3.81", "O 2.20 1.46 -3.82", "O -3.83 0.30 -4.15", "O 0.50 -3.59 -4.20", "In 0.30 2.25 -4.23", "O 1.17 4.19 -4.57", "Ga 0.88 -1.83 -4.69", "O -2.85 -2.80 -4.96", "O -0.53 -0.60 -5.02", "Zn 3.63 1.45 -5.13", "O -2.43 2.41 -5.27", "O 0.16 2.05 -6.28", "In -1.46 0.74 -6.59"]}, "notes_on_the_results": {"doubts": ["The run reached its limit of computing time at 427 fs, so more might yet have happened."]}, "run_times": ["r²SCAN relaxation in VASP, 2 runs (186 atoms): 4,363 to 9,011 s each on 32 vCPUs (AMD EPYC).", "single points of a free atom or molecule in VASP, in several spin states (r²SCAN) (1 atoms): 32 s on 16 vCPUs (AMD EPYC).", "a leg of a r²SCAN trajectory in VASP, 15 runs (187 atoms): 7,315 to 31,818 s each on 32 vCPUs (AMD EPYC, Intel Xeon).", "r²SCAN relaxation in VASP, after an impact, 2 runs (186 atoms): 15,893 to 28,202 s each on 32 vCPUs (AMD EPYC).", "single points in VASP (r²SCAN, r²SCAN+rVV10, PBEsol, RPBE), 2 runs (186 to 187 atoms): 1,401 to 1,738 s each on 32 vCPUs (AMD EPYC, Intel Xeon).", "single points of a free atom or molecule in VASP, in several spin states (r²SCAN, r²SCAN+rVV10, PBEsol, RPBE) (1 atoms): 54 s on 16 vCPUs (AMD EPYC).", "r²SCAN single point in VASP, with Bader's charges by critic2 (186 atoms): 1,355 s on 32 vCPUs (AMD EPYC)."]}